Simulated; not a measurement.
{"formula": "Li6Zr2O7", "space_group": "C2/c", "property": "refractive index and optical absorption", "method": {"name": "r²SCAN by independent particles, moved to HSE06's gap, without excitons, local fields, phonons or spin–orbit coupling", "program": "dft", "known_error": "In our tests on 54 crystals with direct gaps over 1.2 eV, it missed the refractive index measured below the gap by 3% on average, while Abbe numbers were about a quarter too high, and absorption near the edge was often only half the measured."}, "notes": ["The remaining notes are on the crystal's structure and ground state.", "The gap in r²SCAN is typically 20 to 30% too narrow, by our tests."], "values": {"refractive_index_at_long_wavelengths": 1.83, "electronic_permittivity": 3.34, "refractive_index_at_589_nm": 1.86, "refractive_index_at_589_nm_by_polarisation": {"nearly perpendicular to the bc plane": 1.84, "along b": 1.86, "at 3° from c": 1.87}, "birefringence_at_long_wavelengths": 0.024, "birefringence_at_589_nm": 0.025, "abbe_number": 42, "onset_of_direct_absorption_at_1_per_μm_eV": 5.98, "onset_above_band_gap_eV": 0.28, "onset_of_direct_absorption_at_10_per_μm_eV": 6.36, "direct_absorption_at_589_nm_per_μm": 0, "efficiency_of_an_ideal_solar_cell_0.5_μm_thick_by_direct_absorption_percent": 0.0}, "structure": {"cell": {"a": 10.418, "b": 5.979, "c": 10.198, "beta": 100.21}, "sites": [["Li", "8f", 0.0599, 0.1441, 0.0841], ["Li", "8f", 0.0671, 0.3995, 0.6015], ["Li", "8f", 0.2064, 0.1286, 0.8956], ["Zr", "8f", 0.1834, 0.3791, 0.3645], ["O", "4e", 0, 0.3428, 0.25], ["O", "8f", 0.1214, 0.3772, 0.9785], ["O", "8f", 0.1326, 0.1311, 0.5023], ["O", "8f", 0.2543, 0.1131, 0.2574]], "relaxed_in": "r²SCAN", "starting_structure": "a measured one from the Crystallography Open Database"}, "ground_state": {"method": "r²SCAN", "program": "dft", "energy_above_hull_meV_per_atom": 0, "magnetic_order": "none"}, "notes_on_the_results": {"notes": ["Every transition is moved up by 1.07 eV, which makes the least direct gap 5.75 eV, as in HSE06. The band gap in HSE06 is 5.71 eV, and without phonons nothing is absorbed between the two.", "The transition across r²SCAN's least direct gap, at Γ, is forbidden or nearly so: its Kane energy 2|p|²/m is under 0.01 eV. The first transition at that point whose mean Kane energy is 1 eV or more lies 0.49 eV higher.", "Some polarisation reaches 1 per μm at 5.94 eV, and at 6.08 eV all of them do, a spread of 0.14 eV. The first polarisation lies along a and the last perpendicular to the ab plane, 90° apart.", "Up to 13 eV, the mean ε₂, smoothed, has peaks of 5.0 at 7.9 eV and 5.6 at 10.6 eV.", "The onsets share the error of HSE06's gap. In our tests on crystals other than halides to which it gave 4 to 6 eV, HSE06 missed 14 measured band gaps by 0.4 eV on average, nearly always too narrow, and 28 edges of absorption by as much, either way."]}, "run_times": {"this_property": ["HSE06 single point with band energies (30 atoms, 24 k-points, bands at 4 k-points): 26 s on 16 vCPUs (AMD EPYC).", "r²SCAN single point with independent-particle optics, 2 runs (30 atoms, 64 k-points): 13 s (1 k-point for the optics, 70 empty bands) and 3.6 min (95 empty bands) on 16 vCPUs (AMD EPYC).", "Together these used 68 vCPU-minutes."]}}